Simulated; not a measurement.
{"formula": "Ni2HfAl", "space_group": "Fm-3m", "property": "relaxed structure and ground state", "method": {"name": "RPBE", "program": "dft", "in_general": "The crystal is relaxed with density functional theory in a plane-wave PAW code, using RPBE, a GGA functional, with spin. DFT starts from a learned potential's guess (PET-MAD or PET-OMat) where that lies near the starting structure, and from the starting structure too where the guess goes far. A few collinear magnetic orders are tried wherever a moment survives, and the relaxation keeps the starting symmetry unless such an order lowers it. All this is at 0 K, for perfectly ordered crystals, without zero-point energy, spin–orbit coupling, a Hubbard U or long-range dispersion forces."}, "structure": {"cell": {"a": 6.145}, "sites": [["Ni", "8c", 0.25, 0.25, 0.25], ["Hf", "4a", 0, 0, 0], ["Al", "4b", 0.5, 0.5, 0.5]], "relaxed_in": "RPBE", "starting_structure": "a calculated one from the Materials Project", "before_relaxation": {"space_group": "Fm-3m", "cell": {"a": 6.03}, "sites": [["Ni", "8c", 0.25, 0.25, 0.25], ["Hf", "4a", 0, 0, 0], ["Al", "4b", 0.5, 0.5, 0.5]]}}, "values": {"volume_Å3_per_atom": 14.5, "density_g_per_cm3": 9.24, "formation_energy_eV_per_atom": -0.611, "band_gap_eV": 0.0, "magnetic_order": "none"}, "notes_on_the_results": {"notes": ["Relaxed Ni₂HfAl: space group Fm-3m, 4 atoms in the primitive cell, 14.50 Å³ per atom, 9.24 g/cm³", "Neighbours: Ni has 4 Hf at 2.66 Å, 4 Al at 2.66 Å and 6 Ni at 3.07 Å. Hf has 8 Ni at 2.66 Å and 6 Al at 3.07 Å. Al has 8 Ni at 2.66 Å and 6 Hf at 3.07 Å.", "Formation energy: −0.611 eV per atom, from ferromagnetic fcc Ni (space group Fm-3m), hcp Hf (space group P6_3/mmc) and fcc Al (space group Fm-3m).", "Magnetism: no moments. No lower state came from starting with parallel or opposed spins.", "Band gap (RPBE): none, so it is a metal. The density of states at the Fermi level, averaged over about 0.1 eV, is 0.73 per eV per atom."]}, "run_times": {"this_calculation": ["RPBE single point, 15 runs: from 3 s (4 atoms, 6×6×6 k-mesh, spin-polarised) to 6 s (8 atoms, 256 k-points, spin-polarised, light settings) on 4 vCPUs (AMD EPYC), summing to 66 s.", "RPBE relaxation, 2 runs (4 atoms): 4 s (9×9×9 k-mesh, 5 steps) and 7 s (15×15×15 k-mesh, 4 steps) on 4 vCPUs (AMD EPYC).", "RPBE single point with band energies (4 atoms, 9×9×9 k-mesh, bands at 132 k-points): 4 s on 4 vCPUs (AMD EPYC).", "Together these used 5.4 vCPU-minutes."]}}